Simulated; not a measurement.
{"formula": "Ba3GeO5", "space_group": "I4/mcm", "property": "Raman spectrum", "method": {"name": "harmonic modes at Γ, from force constants, Born charges and Raman tensors by perturbation theory in r²SCAN, with Placzek's formula for a powder's areas at 532 nm and 300 K, off resonance", "program": "The DFT code, with our own scripts for the modes, their symmetries and their areas", "known_error": "In our tests on 40 insulators, half of 110 measured Raman lines were met within 1.4%, and nine in ten within 7%; none of those crystals had an imaginary mode at Γ."}, "notes": ["Strongest means of largest area. Widths aren't calculated, and a narrow line may stand taller.", "Only a few kinds of bond are examined in naming a mode's motion, so it may also stretch others.", "Wavevectors q are in the reciprocal axes of the conventional cell.", "The remaining notes are on the crystal's structure and ground state.", "The gap in r²SCAN is typically 20 to 30% too narrow, by our tests."], "caution": "Some of these results are doubtful; see the notes after them.", "values": {"lines_allowed_by_symmetry": 15, "strongest_line_cm-1": null, "strongest_line_percent_of_area": null, "strongest_line_efficiency_1e-9_per_cm_per_sr": null, "total_efficiency_1e-9_per_cm_per_sr": null, "lines": [{"frequency_cm-1": 54, "symmetry": "Eg", "area_percent_of_strongest": null, "kinetic_energy_and_motion": "Ba 92%"}, {"frequency_cm-1": 68, "symmetry": "B1g", "area_percent_of_strongest": null, "kinetic_energy_and_motion": "Ba 100%"}, {"frequency_cm-1": 83, "symmetry": "Eg", "area_percent_of_strongest": null, "kinetic_energy_and_motion": "Ba 59%, Ge 24%, O 17%"}, {"frequency_cm-1": 106, "symmetry": "A1g", "area_percent_of_strongest": null, "kinetic_energy_and_motion": "Ba 100%"}, {"frequency_cm-1": 121, "symmetry": "B2g", "area_percent_of_strongest": null, "kinetic_energy_and_motion": "Ba 64%, Ge 24%"}, {"frequency_cm-1": 133, "symmetry": "Eg", "area_percent_of_strongest": null, "kinetic_energy_and_motion": "Ba 45%, O 38%, Ge 17%"}, {"frequency_cm-1": 175, "symmetry": "Eg", "area_percent_of_strongest": null, "kinetic_energy_and_motion": "O 86%; turns GeO₄ groups"}, {"frequency_cm-1": 187, "symmetry": "B2g", "area_percent_of_strongest": null, "kinetic_energy_and_motion": "O 36%, Ba 35%, Ge 29%; shifts GeO₄ groups"}, {"frequency_cm-1": 255, "symmetry": "B1g", "area_percent_of_strongest": null, "kinetic_energy_and_motion": "O 100%; bends GeO₄ groups"}, {"frequency_cm-1": 353, "symmetry": "A1g", "area_percent_of_strongest": null, "kinetic_energy_and_motion": "O 100%; bends GeO₄ groups"}, {"frequency_cm-1": 354, "symmetry": "Eg", "area_percent_of_strongest": null, "kinetic_energy_and_motion": "O 73%, Ge 24%; bends GeO₄ groups"}, {"frequency_cm-1": 379, "symmetry": "B2g", "area_percent_of_strongest": null, "kinetic_energy_and_motion": "O 69%, Ge 29%; bends GeO₄ groups"}, {"frequency_cm-1": 701, "symmetry": "Eg", "area_percent_of_strongest": null, "kinetic_energy_and_motion": "O 81%, Ge 19%; stretches Ge–O antisymmetrically"}, {"frequency_cm-1": 726, "symmetry": "B2g", "area_percent_of_strongest": null, "kinetic_energy_and_motion": "O 82%, Ge 18%; stretches Ge–O antisymmetrically"}, {"frequency_cm-1": 752, "symmetry": "A1g", "area_percent_of_strongest": null, "kinetic_energy_and_motion": "O 100%; stretches Ge–O symmetrically"}], "optical_modes_by_where_symmetry_allows_them": {"Raman": "3A1g + 2B1g + 4B2g + 6Eg", "infrared": "5A2u + 8Eu", "neither Raman nor infrared": "2A1u + 3A2g + 3B1u + B2u"}, "mean_electronic_permittivity": 3.68}, "structure": {"cell": {"a": 7.319, "c": 11.636}, "sites": [["Ba", "4a", 0, 0, 0.25], ["Ba", "8h", 0.1818, 0.6818, 0], ["Ge", "4b", 0, 0.5, 0.25], ["O", "4c", 0, 0, 0], ["O", "16l", 0.1348, 0.6348, 0.3424]], "relaxed_in": "r²SCAN", "starting_structure": "a calculated one from the Materials Project"}, "ground_state": {"method": "r²SCAN", "program": "dft", "energy_above_hull_meV_per_atom": 0, "magnetic_order": "none"}, "notes_on_the_results": {"notes": ["By the unsettled areas, the line of largest area, at 752 cm⁻¹ and of symmetry A1g, has an efficiency of 95.7 × 10⁻⁹ per cm and steradian, and 41% of the area of all the lines. Together, they have 235 × 10⁻⁹ per cm and steradian.", "No strongest line or area counts as a value, since the structure is unstable as calculated.", "In the vibration at 752 cm⁻¹, with the largest move of an atom taken as 0.1 Å, the first-order changes of length include +0.10 Å for Ge–O (1.76 Å long) and −0.10 to 0.00 Å for Ba–O (2.64 to 3.05 Å long, and changing most at 2.64).", "For the three strongest lines by the unsettled areas, the sites with at least 15% of the kinetic energy are: O2 (100%) in the A1g line at 752 cm⁻¹; O2 (81%) and Ge (19%) in the Eg line at 701 cm⁻¹; Ba2 (100%) in the B1g line at 68 cm⁻¹. An element's sites are numbered in the structure's order.", "An imaginary frequency means that in r²SCAN the crystal would distort along that vibration. Moving the atoms along the vibration at 37i cm⁻¹ would lower the space group to I4cm.", "An imaginary mode, A2u at 37i cm⁻¹, isn't Raman-active, and so isn't among the lines.", "Its harmonic spectrum, by frozen waves, has a mode of 81i cm⁻¹ at the zone-boundary point q = (0, 0, 1), so the crystal may distort at 0 K, and all of this is for the undistorted structure."]}, "run_times": {"this_property": ["r²SCAN DFPT Γ-point phonons, permittivity and Born charges with their ground state (18 atoms, 32 k-points, further k-points of its own for the field's response): 40 s on 16 vCPUs (AMD EPYC).", "r²SCAN DFPT Raman tensors and χ⁽²⁾ with their ground state (18 atoms, 3×3×3 k-mesh, further k-points of its own for the field's response): 80 s on 16 vCPUs (AMD EPYC).", "Together these used 32 vCPU-minutes."]}}